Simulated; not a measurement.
{"material": "Ti₃AlC₂ on ZnSe(110)", "family": "metallic compounds on III–V and II–VI semiconductors", "design": {"semiconductor": "ZnSe", "face": "(110)", "contact": "Ti3AlC2"}, "name": "Ti₃AlC₂ on ZnSe(110)", "semiconductor": "ZnSe", "semiconductor_face": "(110)", "contact": "Ti3AlC2", "contact_structure": "MAX phase", "contact_space_group": "P6_3/mmc", "spin": "none, so any magnetic order is left out", "terminating_element": null, "segregated_element": null, "method": "Periodic cells of alternating semiconductor and contact, each with two interfaces and its own orientation of the contact, which takes the strain. The learned potential PET-MAD chose each cell's endings and arrangement. Our DFT code then relaxed all but the semiconductor's middle in r²SCAN (PAW, 480 eV). A barrier joins r²SCAN's Fermi level to the bulk's HSE06 band edges through the electrostatic potential in that middle, with spin–orbit coupling in the valence edge. It and the interface energy are means of the cell's two interfaces. The interface energy is against the bulk semiconductor and the strained contact, whose strain energy is the learned potential's, at the chemical potentials given, which are in the middle of any range that is left free, and against the pure element for any added atoms. That with no reservoir has each cell at the potentials that favour it least, of those that the two crystals allow. A relaxation has settled once its forces are under 0.12 eV/Å and the next step promises under 0.03 eV, or once they are under 0.35 eV/Å and two steps have gained under 0.03 eV.", "check_against_measurements": {"summary": "This method failed its comparison with measurements on such contacts. Against 47 published barriers of cleanly laid contacts on III–V crystals, nearly all pure metals and two on an antimony-covered face, it was 0.30 eV off (root mean square), and 0.19 eV too low on average. The difference between two contacts on one crystal was 0.22 eV off, which is worse than the 0.17 eV of predicting none, though the difference between two semiconductors under one metal did beat that. These compounds, the ordered alloys and interface energies are unchecked. So these values are this method's, and aren't known to be a real contact's.", "properties": {}}, "notes": ["every interface is clean and at 0 K; the search lets the outer 3 to 4 Å of each crystal mix, which for a reactive metal can take up most or all of the contact, as that may be only 11 Å thick", "the search is short and can miss the lowest arrangement, and the barriers have no image lowering or band bending", "the k-mesh is shifted to leave out the zone's centre, so states at a band's very edge aren't sampled; a negative barrier means that the Fermi level lies in the band, and its size is rough", "VASP supplied the band edges' small steps from the k-mesh to the true extrema, and the spin–orbit shift", "the comparison with measurements above has no II–VI crystal; in a separate one, electron barriers on ZnS, ZnTe and CdTe were nearly 0.4 eV too low"], "caution": "Some of these results are doubtful; see the notes after them.", "electron_barrier_eV": 0.56, "hole_barrier_eV": 1.73, "hse06_band_gap_eV": 2.29, "interface_energy_J_per_m2": -1.1, "interface_energy_with_no_reservoir_J_per_m2": 1.08, "values_are": "means over the cells", "cells_without_a_result": 0, "barrier_standard_error_eV": 0.42, "barrier_standard_error_is": "from these cells' scatter", "chemical_potentials_against_the_elements_eV": {"Zn": -0.85, "Se": -0.85, "Ti": -0.62, "Al": -1.86, "C": -0.93}, "cells": [{"contact_face": "(0001)", "contact_strains_percent": [3.9, -2.6], "area_angstrom2": 90.8, "formula": "C44Al11Se60Ti66Zn56", "electron_barrier_eV": 0.13, "hole_barrier_eV": 2.16, "interface_energy_J_per_m2": -1.1, "k_mesh": [4, 2, 1], "largest_force_eV_per_angstrom": 0.094, "relaxation_settled": true, "thickest_mixed_layer_angstrom": 0.0, "contact_atoms": 121, "contact_atoms_over_3.6_angstrom_from_the_semiconductors": 79, "structure_from_the_learned_potential": {"lattice_angstrom": [[8.015, 0.0, 0.0], [0.0, 11.334, 0.0], [3.705, 1.147, 44.869]], "species": ["Ti", "Ti", "Ti", "Ti", "Ti", "Ti", "Ti", "Ti", "Ti", "Ti", "Ti", "C", "C", "C", "C", "C", "C", "C", "C", "C", "C", "C", "Ti", "Ti", "Ti", "Ti", "Ti", "Ti", "Ti", "Ti", "Ti", "Ti", "Ti", "Se", "Se", "Se", "Se", "Se", "Zn", "Zn", "Zn", "Zn", "Se", "Se", "Zn", "Se", "Zn", "Se", "Se", "Zn", "Zn", "Zn", "Zn", "Se", "Zn", "Zn", "Se", "Se", "Se", "Se", "Se", "Se", "Se", "Zn", "Zn", "Zn", "Zn", "Se", "Se", "Se", "Se", "Zn", "Zn", "Zn", "Zn", "Se", "Se", "Se", "Se", "Zn", "Zn", "Zn", "Zn", "Se", "Se", "Se", "Se", "Zn", "Zn", "Zn", "Zn", "Se", "Se", "Se", "Se", "Zn", "Zn", "Zn", "Zn", "Se", "Se", "Se", "Se", "Zn", "Zn", "Zn", "Zn", "Se", "Se", "Se", "Se", "Zn", "Zn", "Zn", "Zn", "Se", "Se", "Se", "Se", "Zn", "Zn", "Zn", "Zn", "Zn", "Zn", "Se", "Se", "Zn", "Zn", "Se", "Se", "Se", "Se", "Se", "Zn", "Se", "Zn", "Zn", "Zn", "Zn", "Zn", "Zn", "Zn", "Se", "Se", "Se", "Se", "Se", "Se", "Ti", "Ti", "Ti", "Ti", "Ti", "Ti", "Ti", "Ti", "Ti", "Ti", "Ti", "C", "C", "C", "C", "C", "C", "C", "C", "C", "C", "C", "Ti", "Ti", "Ti", "Ti", "Ti", "Ti", "Ti", "Ti", "Ti", "Ti", "Ti", "C", "C", "C", "C", "C", "C", "C", "C", "C", "C", "C", "Ti", "Ti", "Ti", "Ti", "Ti", "Ti", "Ti", "Ti", "Ti", "Ti", "Ti", "Al", "Al", "Al", "Al", "Al", "Al", "Al", "Al", "Al", "Al", "Al", "Ti", "Ti", "Ti", "Ti", "Ti", "Ti", "Ti", "Ti", "Ti", "Ti", "Ti", "C", "C", "C", "C", "C", "C", "C", "C", "C", "C", "C"], "cartesian_positions_angstrom": [[7.588, 8.813, -16.801], [1.773, 6.739, -16.796], [6.845, 5.691, -16.794], [4.663, 7.757, -16.788], [2.488, 9.826, -16.781], [1.026, 3.64, -16.776], [3.206, 1.582, -16.765], [5.406, 10.863, -16.763], [0.291, 0.561, -16.762], [3.957, 4.679, -16.772], [6.124, 2.619, -16.757], [0.06, 7.077, -15.546], [5.88, 9.148, -15.491], [7.338, 3.997, -15.496], [2.98, 8.092, -15.486], [3.681, 11.187, -15.472], [0.764, 10.175, -15.477], [2.242, 5.024, -15.481], [5.166, 6.015, -15.464], [1.506, 1.938, -15.453], [4.435, 2.974, -15.449], [6.608, 0.903, -15.436], [6.38, 7.464, -14.508], [0.532, 5.404, -14.472], [1.258, 8.462, -14.438], [2.754, 3.334, -14.432], [7.803, 2.282, -14.388], [4.863, 1.199, -14.382], [1.95, 11.509, -14.384], [3.471, 6.369, -14.39], [4.152, 9.487, -14.37], [5.651, 4.314, -14.334], [7.071, 10.5, -14.313], [7.496, 8.5, -12.536], [0.276, 0.654, -12.533], [2.455, 9.67, -12.504], [5.261, 10.876, -12.462], [3.846, 4.61, -12.397], [1.733, 6.968, -12.323], [2.972, 1.652, -12.292], [4.904, 7.648, -12.272], [6.019, 2.468, -12.24], [7.735, 4.436, -12.295], [5.739, 7.022, -10.001], [7.75, 5.622, -10.04], [2.329, 1.463, -9.945], [0.195, 0.285, -9.957], [6.164, 1.637, -9.909], [1.824, 6.898, -9.92], [3.827, 5.549, -9.947], [4.331, 11.417, -9.861], [6.004, 8.475, -8.022], [1.959, 8.508, -8.023], [8.0, 9.954, -8.142], [2.023, 2.871, -7.944], [6.033, 2.92, -7.875], [8.019, 4.26, -8.023], [4.017, 9.876, -8.051], [4.006, 4.226, -7.961], [6.011, 7.084, -6.011], [6.011, 1.417, -6.011], [2.004, 7.084, -6.011], [2.004, 1.417, -6.011], [0.0, 0.0, -6.011], [0.0, 5.667, -6.011], [4.007, 0.0, -6.011], [4.007, 5.667, -6.011], [0.0, 9.918, -4.007], [0.0, 4.25, -4.007], [4.007, 9.918, -4.007], [4.007, 4.25, -4.007], [2.004, 2.834, -4.007], [2.004, 8.501, -4.007], [6.011, 2.834, -4.007], [6.011, 8.501, -4.007], [2.004, 1.417, -2.004], [2.004, 7.084, -2.004], [6.011, 1.417, -2.004], [6.011, 7.084, -2.004], [4.007, 5.667, -2.004], [4.007, 0.0, -2.004], [0.0, 5.667, -2.004], [0.0, 0.0, -2.004], [4.007, 4.25, 0.0], [4.007, 9.918, 0.0], [0.0, 4.25, 0.0], [0.0, 9.918, 0.0], [6.011, 8.501, 0.0], [6.011, 2.834, 0.0], [2.004, 8.501, 0.0], [2.004, 2.834, 0.0], [6.011, 7.084, 2.004], [6.011, 1.417, 2.004], [2.004, 7.084, 2.004], [2.004, 1.417, 2.004], [0.0, 0.0, 2.004], [0.0, 5.667, 2.004], [4.007, 0.0, 2.004], [4.007, 5.667, 2.004], [0.0, 9.918, 4.007], [0.0, 4.25, 4.007], [4.007, 9.918, 4.007], [4.007, 4.25, 4.007], [2.004, 2.834, 4.007], [2.004, 8.501, 4.007], [6.011, 2.834, 4.007], [6.011, 8.501, 4.007], [2.004, 1.417, 6.011], [2.004, 7.084, 6.011], [6.011, 1.417, 6.011], [6.011, 7.084, 6.011], [4.007, 5.667, 6.011], [4.007, 0.0, 6.011], [0.0, 5.667, 6.011], [0.0, 0.0, 6.011], [4.018, 4.13, 7.959], [7.991, 4.184, 7.974], [0.017, 9.958, 8.057], [3.997, 10.002, 8.058], [5.999, 8.578, 7.955], [2.025, 8.548, 7.967], [1.98, 2.768, 8.051], [6.025, 2.729, 8.061], [7.959, 5.766, 9.79], [4.069, 5.628, 9.829], [2.05, 6.959, 9.839], [5.952, 7.114, 9.913], [3.943, 11.412, 10.076], [0.041, 11.29, 10.127], [6.046, 1.363, 10.185], [1.954, 1.506, 10.226], [7.988, 4.63, 11.912], [8.029, 9.497, 11.914], [4.171, 4.357, 11.925], [2.047, 8.179, 11.878], [3.826, 9.808, 11.948], [5.838, 8.461, 11.933], [6.187, 3.004, 11.968], [1.997, 3.276, 11.974], [7.743, 5.585, 14.229], [4.512, 4.892, 14.292], [0.195, 9.198, 14.317], [3.386, 10.137, 14.322], [2.313, 7.007, 14.362], [5.598, 7.7, 14.407], [1.265, 0.473, 14.503], [6.557, 2.785, 14.51], [1.989, 3.606, 14.551], [6.006, 11.009, 14.569], [0.606, 2.365, 16.317], [1.345, 5.48, 16.361], [4.232, 6.56, 16.363], [4.984, 9.591, 16.408], [2.038, 8.575, 16.406], [7.155, 7.525, 16.407], [6.398, 4.433, 16.422], [7.862, 10.654, 16.439], [5.69, 1.347, 16.455], [3.514, 3.448, 16.498], [2.741, 0.272, 16.519], [0.127, 4.098, 17.446], [5.935, 6.176, 17.471], [0.854, 7.192, 17.474], [3.751, 8.221, 17.48], [3.034, 5.154, 17.476], [7.391, 1.025, 17.488], [6.677, 9.242, 17.493], [2.293, 2.038, 17.504], [1.56, 10.278, 17.532], [4.492, 11.296, 17.537], [5.222, 3.084, 17.541], [7.654, 5.82, 18.769], [2.548, 6.851, 18.776], [5.461, 7.877, 18.785], [6.936, 2.741, 18.786], [1.805, 3.761, 18.786], [0.362, 8.907, 18.792], [4.735, 4.812, 18.792], [3.28, 9.925, 18.809], [1.078, 0.681, 18.811], [4.003, 1.698, 18.808], [6.188, 10.96, 18.812], [7.892, 10.625, 20.095], [2.789, 0.321, 20.097], [0.607, 2.39, 20.089], [5.709, 1.354, 20.092], [3.518, 3.419, 20.086], [1.334, 5.476, 20.075], [6.438, 4.449, 20.078], [4.249, 6.508, 20.083], [2.062, 8.562, 20.088], [7.164, 7.531, 20.078], [4.98, 9.592, 20.095], [7.417, 1.014, 21.155], [2.319, 2.046, 21.155], [0.133, 4.109, 21.148], [5.234, 3.076, 21.147], [3.045, 5.134, 21.145], [0.861, 7.19, 21.146], [5.964, 6.164, 21.145], [3.776, 8.22, 21.154], [1.589, 10.284, 21.158], [6.693, 9.249, 21.155], [4.504, 11.317, 21.158], [1.113, 0.682, 23.448], [4.03, 1.714, 23.447], [1.842, 3.769, 23.444], [6.942, 2.739, 23.446], [4.759, 4.794, 23.442], [2.572, 6.852, 23.44], [7.673, 5.823, 23.441], [5.489, 7.882, 23.442], [3.3, 9.95, 23.445], [0.388, 8.916, 23.442], [6.218, 10.985, 23.446], [7.417, 1.018, 25.743], [2.315, 2.05, 25.742], [0.131, 4.101, 25.741], [5.231, 3.075, 25.74], [3.047, 5.132, 25.731], [0.863, 7.196, 25.725], [5.963, 6.16, 25.733], [3.774, 8.226, 25.727], [1.586, 10.292, 25.733], [6.692, 9.262, 25.726], [4.503, 11.326, 25.734], [7.892, 10.63, 26.803], [2.79, 0.333, 26.8], [0.604, 2.386, 26.815], [5.704, 1.358, 26.81], [3.518, 3.415, 26.806], [1.334, 5.471, 26.795], [6.437, 4.443, 26.804], [4.25, 6.503, 26.789], [2.062, 8.569, 26.787], [7.169, 7.534, 26.79], [4.98, 9.601, 26.788]]}, "structure_relaxed_in_r2scan": {"lattice_angstrom": [[8.015, 0.0, 0.0], [0.0, 11.334, 0.0], [3.723, 1.144, 44.833]], "species": ["Ti", "Ti", "Ti", "Ti", "Ti", "Ti", "Ti", "Ti", "Ti", "Ti", "Ti", "C", "C", "C", "C", "C", "C", "C", "C", "C", "C", "C", "Ti", "Ti", "Ti", "Ti", "Ti", "Ti", "Ti", "Ti", "Ti", "Ti", "Ti", "Se", "Se", "Se", "Se", "Se", "Zn", "Zn", "Zn", "Zn", "Se", "Se", "Zn", "Se", "Zn", "Se", "Se", "Zn", "Zn", "Zn", "Zn", "Se", "Zn", "Zn", "Se", "Se", "Se", "Se", "Se", "Se", "Se", "Zn", "Zn", "Zn", "Zn", "Se", "Se", "Se", "Se", "Zn", "Zn", "Zn", "Zn", "Se", "Se", "Se", "Se", "Zn", "Zn", "Zn", "Zn", "Se", "Se", "Se", "Se", "Zn", "Zn", "Zn", "Zn", "Se", "Se", "Se", "Se", "Zn", "Zn", "Zn", "Zn", "Se", "Se", "Se", "Se", "Zn", "Zn", "Zn", "Zn", "Se", "Se", "Se", "Se", "Zn", "Zn", "Zn", "Zn", "Se", "Se", "Se", "Se", "Zn", "Zn", "Zn", "Zn", "Zn", "Zn", "Se", "Se", "Zn", "Zn", "Se", "Se", "Se", "Se", "Se", "Zn", "Se", "Zn", "Zn", "Zn", "Zn", "Zn", "Zn", "Zn", "Se", "Se", "Se", "Se", "Se", "Se", "Ti", "Ti", "Ti", "Ti", "Ti", "Ti", "Ti", "Ti", "Ti", "Ti", "Ti", "C", "C", "C", "C", "C", "C", "C", "C", "C", "C", "C", "Ti", "Ti", "Ti", "Ti", "Ti", "Ti", "Ti", "Ti", "Ti", "Ti", "Ti", "C", "C", "C", "C", "C", "C", "C", "C", "C", "C", "C", "Ti", "Ti", "Ti", "Ti", "Ti", "Ti", "Ti", "Ti", "Ti", "Ti", "Ti", "Al", "Al", "Al", "Al", "Al", "Al", "Al", "Al", "Al", "Al", "Al", "Ti", "Ti", "Ti", "Ti", "Ti", "Ti", "Ti", "Ti", "Ti", "Ti", "Ti", "C", "C", "C", "C", "C", "C", "C", "C", "C", "C", "C"], "cartesian_positions_angstrom": [[7.573, 8.824, -16.785], [1.761, 6.755, -16.775], [6.835, 5.703, -16.778], [4.648, 7.77, -16.777], [2.473, 9.833, -16.773], [1.011, 3.651, -16.762], [3.191, 1.577, -16.756], [5.388, 10.865, -16.755], [0.278, 0.554, -16.752], [3.941, 4.685, -16.762], [6.11, 2.621, -16.753], [0.045, 7.086, -15.529], [5.882, 9.148, -15.483], [7.332, 4.013, -15.473], [2.964, 8.104, -15.484], [3.682, 11.197, -15.466], [0.764, 10.186, -15.478], [2.238, 5.037, -15.475], [5.15, 6.035, -15.456], [1.493, 1.946, -15.449], [4.412, 2.98, -15.447], [6.595, 0.909, -15.447], [6.362, 7.474, -14.496], [0.528, 5.418, -14.46], [1.242, 8.476, -14.434], [2.736, 3.334, -14.43], [7.791, 2.29, -14.408], [4.867, 1.216, -14.393], [1.94, 11.518, -14.388], [3.46, 6.386, -14.394], [4.128, 9.499, -14.383], [5.632, 4.322, -14.352], [7.059, 10.513, -14.34], [7.485, 8.477, -12.525], [0.286, 0.708, -12.532], [2.444, 9.667, -12.501], [5.261, 10.882, -12.461], [3.789, 4.634, -12.386], [1.761, 7.016, -12.323], [3.023, 1.687, -12.296], [4.88, 7.706, -12.274], [5.973, 2.467, -12.242], [7.693, 4.462, -12.296], [5.718, 7.01, -9.991], [7.734, 5.615, -10.08], [2.365, 1.442, -9.919], [0.218, 0.307, -9.999], [6.176, 1.628, -9.899], [1.814, 6.887, -9.907], [3.813, 5.523, -9.964], [4.367, 11.361, -9.93], [6.008, 8.473, -8.043], [1.955, 8.512, -8.052], [8.002, 9.964, -8.143], [2.026, 2.866, -7.964], [6.043, 2.92, -7.892], [8.029, 4.266, -8.015], [4.02, 9.877, -8.04], [4.011, 4.222, -7.942], [6.011, 7.084, -6.011], [6.011, 1.417, -6.011], [2.004, 7.084, -6.011], [2.004, 1.417, -6.011], [0.0, 0.0, -6.011], [0.0, 5.667, -6.011], [4.007, 0.0, -6.011], [4.007, 5.667, -6.011], [0.0, 9.918, -4.007], [0.0, 4.25, -4.007], [4.007, 9.918, -4.007], [4.007, 4.25, -4.007], [2.004, 2.834, -4.007], [2.004, 8.501, -4.007], [6.011, 2.834, -4.007], [6.011, 8.501, -4.007], [2.004, 1.417, -2.004], [2.004, 7.084, -2.004], [6.011, 1.417, -2.004], [6.011, 7.084, -2.004], [4.007, 5.667, -2.004], [4.007, 0.0, -2.004], [0.0, 5.667, -2.004], [0.0, 0.0, -2.004], [4.007, 4.25, 0.0], [4.007, 9.918, 0.0], [0.0, 4.25, 0.0], [0.0, 9.918, 0.0], [6.011, 8.501, 0.0], [6.011, 2.834, 0.0], [2.004, 8.501, 0.0], [2.004, 2.834, 0.0], [6.011, 7.084, 2.004], [6.011, 1.417, 2.004], [2.004, 7.084, 2.004], [2.004, 1.417, 2.004], [0.0, 0.0, 2.004], [0.0, 5.667, 2.004], [4.007, 0.0, 2.004], [4.007, 5.667, 2.004], [0.0, 9.918, 4.007], [0.0, 4.25, 4.007], [4.007, 9.918, 4.007], [4.007, 4.25, 4.007], [2.004, 2.834, 4.007], [2.004, 8.501, 4.007], [6.011, 2.834, 4.007], [6.011, 8.501, 4.007], [2.004, 1.417, 6.011], [2.004, 7.084, 6.011], [6.011, 1.417, 6.011], [6.011, 7.084, 6.011], [4.007, 5.667, 6.011], [4.007, 0.0, 6.011], [0.0, 5.667, 6.011], [0.0, 0.0, 6.011], [4.009, 4.128, 7.945], [7.986, 4.178, 7.963], [0.013, 9.964, 8.046], [3.992, 10.005, 8.052], [5.995, 8.588, 7.969], [2.019, 8.558, 7.984], [1.973, 2.763, 8.078], [6.015, 2.728, 8.083], [7.946, 5.751, 9.804], [4.054, 5.616, 9.838], [2.034, 6.957, 9.828], [5.942, 7.104, 9.892], [3.926, 11.392, 10.116], [0.039, 11.279, 10.156], [6.032, 1.352, 10.173], [1.947, 1.497, 10.227], [7.968, 4.595, 11.904], [8.006, 9.498, 11.89], [4.126, 4.345, 11.904], [2.02, 8.15, 11.909], [3.82, 9.77, 11.953], [5.833, 8.424, 11.957], [6.148, 2.989, 11.982], [1.967, 3.256, 12.034], [7.776, 5.578, 14.233], [4.431, 4.955, 14.28], [0.186, 9.285, 14.317], [3.392, 10.152, 14.337], [2.281, 7.071, 14.343], [5.774, 7.382, 14.239], [1.277, 0.49, 14.488], [6.373, 2.827, 14.501], [1.94, 3.614, 14.566], [5.986, 10.964, 14.58], [0.639, 2.362, 16.388], [1.324, 5.48, 16.401], [4.237, 6.548, 16.405], [4.973, 9.644, 16.472], [2.054, 8.593, 16.431], [7.18, 7.551, 16.418], [6.423, 4.455, 16.446], [7.86, 10.655, 16.467], [5.703, 1.357, 16.482], [3.548, 3.462, 16.474], [2.753, 0.285, 16.521], [0.127, 4.109, 17.475], [5.957, 6.194, 17.471], [0.864, 7.207, 17.483], [3.755, 8.229, 17.481], [3.049, 5.147, 17.479], [7.396, 1.03, 17.509], [6.684, 9.247, 17.509], [2.312, 2.048, 17.511], [1.578, 10.3, 17.535], [4.501, 11.307, 17.549], [5.245, 3.1, 17.545], [7.662, 5.832, 18.784], [2.55, 6.859, 18.786], [5.469, 7.887, 18.795], [6.938, 2.74, 18.794], [1.819, 3.76, 18.791], [0.365, 8.919, 18.804], [4.742, 4.816, 18.794], [3.278, 9.934, 18.825], [1.088, 0.68, 18.822], [4.011, 1.708, 18.808], [6.195, 10.972, 18.829], [7.892, 10.63, 20.096], [2.79, 0.326, 20.104], [0.608, 2.394, 20.091], [5.707, 1.36, 20.097], [3.521, 3.424, 20.09], [1.336, 5.479, 20.07], [6.437, 4.457, 20.081], [4.25, 6.511, 20.077], [2.064, 8.567, 20.091], [7.164, 7.537, 20.076], [4.979, 9.597, 20.097], [7.422, 1.017, 21.166], [2.323, 2.048, 21.161], [0.137, 4.111, 21.151], [5.24, 3.08, 21.152], [3.048, 5.137, 21.149], [0.86, 7.193, 21.151], [5.967, 6.17, 21.15], [3.778, 8.22, 21.16], [1.588, 10.281, 21.168], [6.693, 9.252, 21.167], [4.504, 11.318, 21.17], [1.158, 0.686, 23.438], [4.068, 1.721, 23.435], [1.88, 3.775, 23.436], [6.978, 2.742, 23.436], [4.796, 4.805, 23.43], [2.611, 6.855, 23.426], [7.713, 5.83, 23.431], [5.524, 7.886, 23.435], [3.343, 9.95, 23.434], [0.424, 8.914, 23.43], [6.26, 10.991, 23.436], [7.422, 1.017, 25.715], [2.319, 2.046, 25.717], [0.13, 4.099, 25.719], [5.231, 3.071, 25.718], [3.044, 5.132, 25.709], [0.862, 7.194, 25.701], [5.966, 6.161, 25.712], [3.777, 8.223, 25.703], [1.59, 10.291, 25.704], [6.694, 9.256, 25.701], [4.507, 11.326, 25.702], [7.89, 10.629, 26.782], [2.788, 0.332, 26.78], [0.602, 2.39, 26.787], [5.702, 1.357, 26.789], [3.519, 3.419, 26.788], [1.334, 5.472, 26.784], [6.432, 4.446, 26.788], [4.248, 6.507, 26.77], [2.061, 8.57, 26.765], [7.166, 7.539, 26.773], [4.977, 9.605, 26.767]]}}, {"contact_face": "(0001)", "contact_strains_percent": [6.6, -2.1], "area_angstrom2": 68.1, "formula": "C48Al16Se44Ti72Zn39", "electron_barrier_eV": 0.98, "hole_barrier_eV": 1.31, "interface_energy_J_per_m2": -1.1, "rough_electron_barriers_at_the_semiconductors_upper_and_lower_faces_from_the_field_in_its_middle_eV": [1.14, 0.82], "k_mesh": [6, 2, 1], "largest_force_eV_per_angstrom": 0.091, "relaxation_settled": true, "thickest_mixed_layer_angstrom": 0.0, "contact_atoms": 136, "contact_atoms_over_3.6_angstrom_from_the_semiconductors": 106, "structure_from_the_learned_potential": {"lattice_angstrom": [[0.0, 5.667, 0.0], [-12.022, 0.0, 0.0], [4.607, 2.583, 53.998]], "species": ["Ti", "Ti", "Ti", "Ti", "Ti", "Ti", "Ti", "Ti", "C", "C", "C", "C", "C", "C", "C", "C", "Ti", "Ti", "Ti", "Ti", "Ti", "Ti", "Ti", "Ti", "Se", "Se", "Se", "Se", "Zn", "Zn", "Zn", "Se", "Zn", "Zn", "Se", "Se", "Se", "Se", "Se", "Zn", "Zn", "Zn", "Zn", "Zn", "Zn", "Se", "Se", "Se", "Se", "Se", "Se", "Zn", "Zn", "Zn", "Se", "Se", "Se", "Zn", "Zn", "Zn", "Se", "Se", "Se", "Zn", "Zn", "Zn", "Se", "Se", "Se", "Zn", "Zn", "Zn", "Se", "Se", "Se", "Zn", "Zn", "Zn", "Se", "Se", "Se", "Zn", "Zn", "Zn", "Se", "Se", "Se", "Zn", "Zn", "Zn", "Se", "Se", "Se", "Zn", "Zn", "Zn", "Zn", "Zn", "Zn", "Se", "Se", "Se", "Zn", "Se", "Se", "Se", "Se", "Ti", "Ti", "Ti", "Ti", "Ti", "Ti", "Ti", "Ti", "C", "C", "C", "C", "C", "C", "C", "C", "Ti", "Ti", "Ti", "Ti", "Ti", "Ti", "Ti", "Ti", "C", "C", "C", "C", "C", "C", "C", "C", "Ti", "Ti", "Ti", "Ti", "Ti", "Ti", "Ti", "Ti", "Al", "Al", "Al", "Al", "Al", "Al", "Al", "Al", "Ti", "Ti", "Ti", "Ti", "Ti", "Ti", "Ti", "Ti", "C", "C", "C", "C", "C", "C", "C", "C", "Ti", "Ti", "Ti", "Ti", "Ti", "Ti", "Ti", "Ti", "C", "C", "C", "C", "C", "C", "C", "C", "Ti", "Ti", "Ti", "Ti", "Ti", "Ti", "Ti", "Ti", "Al", "Al", "Al", "Al", "Al", "Al", "Al", "Al", "Ti", "Ti", "Ti", "Ti", "Ti", "Ti", "Ti", "Ti", "C", "C", "C", "C", "C", "C", "C", "C"], "cartesian_positions_angstrom": [[-4.89, 2.342, -18.768], [-6.405, 5.162, -18.768], [-7.924, 2.345, -18.764], [-9.417, 5.163, -18.749], [-3.399, 5.154, -18.728], [-10.923, 2.332, -18.716], [-1.897, 2.332, -18.711], [-0.401, 5.154, -18.69], [-6.398, 1.402, -17.556], [-7.894, 4.232, -17.472], [-9.379, 1.393, -17.442], [-4.928, 4.213, -17.443], [-3.418, 1.385, -17.421], [-10.928, 4.216, -17.405], [-1.908, 4.211, -17.392], [-0.403, 1.384, -17.386], [-6.41, 3.208, -16.48], [-4.941, 0.447, -16.457], [-7.876, 0.433, -16.431], [-3.406, 3.274, -16.394], [-9.44, 3.34, -16.376], [-10.852, 0.483, -16.347], [-1.917, 0.447, -16.339], [-0.416, 3.221, -16.293], [-9.172, 5.13, -14.607], [-10.797, 2.264, -14.468], [-6.068, 1.687, -14.441], [-2.149, 2.209, -14.424], [-3.676, 5.049, -14.261], [-0.202, 5.103, -14.22], [-6.039, 2.769, -12.05], [-4.048, 4.269, -11.995], [-2.002, 2.961, -11.944], [-10.008, 2.978, -11.94], [-7.943, 4.179, -11.962], [-0.026, 4.362, -11.922], [-9.994, 1.4, -10.066], [-2.027, 1.444, -10.049], [-6.009, 1.376, -10.044], [-7.992, 5.574, -10.02], [-4.016, 5.68, -9.979], [0.0, 5.754, -9.924], [-10.003, 2.809, -8.036], [-6.02, 2.811, -8.033], [-2.007, 2.841, -8.007], [-4.012, 4.241, -8.013], [0.004, 4.242, -8.009], [-8.015, 4.235, -7.98], [-2.004, 1.417, -6.011], [-10.018, 1.417, -6.011], [-6.011, 1.417, -6.011], [0.0, 0.0, -6.011], [-8.014, 0.0, -6.011], [-4.007, 0.0, -6.011], [0.0, 4.25, -4.007], [-8.014, 4.25, -4.007], [-4.007, 4.25, -4.007], [-10.018, 2.834, -4.007], [-6.011, 2.834, -4.007], [-2.004, 2.834, -4.007], [-10.018, 1.417, -2.004], [-6.011, 1.417, -2.004], [-2.004, 1.417, -2.004], [-8.014, 0.0, -2.004], [-4.007, 0.0, -2.004], [0.0, 0.0, -2.004], [-8.014, 4.25, 0.0], [-4.007, 4.25, 0.0], [0.0, 4.25, 0.0], [-6.011, 2.834, 0.0], [-2.004, 2.834, 0.0], [-10.018, 2.834, 0.0], [-6.011, 1.417, 2.004], [-2.004, 1.417, 2.004], [-10.018, 1.417, 2.004], [-4.007, 0.0, 2.004], [0.0, 0.0, 2.004], [-8.014, 0.0, 2.004], [-4.007, 4.25, 4.007], [0.0, 4.25, 4.007], [-8.014, 4.25, 4.007], [-2.004, 2.834, 4.007], [-10.018, 2.834, 4.007], [-6.011, 2.834, 4.007], [-2.004, 1.417, 6.011], [-10.018, 1.417, 6.011], [-6.011, 1.417, 6.011], [0.0, 0.0, 6.011], [-8.014, 0.0, 6.011], [-4.007, 0.0, 6.011], [-8.043, 4.216, 8.011], [-4.019, 4.233, 8.03], [-12.019, 4.304, 8.059], [-1.99, 2.922, 7.943], [-10.058, 2.808, 8.04], [-6.02, 2.785, 8.046], [-8.14, 0.272, 9.704], [-4.015, 5.748, 9.927], [-11.948, 0.199, 9.937], [-2.011, 1.492, 9.944], [-6.026, 1.336, 9.955], [-10.051, 1.63, 10.144], [-1.866, 2.072, 12.267], [-0.234, 4.958, 12.473], [-3.672, 5.085, 12.529], [-8.921, 5.116, 12.61], [-6.374, 2.783, 12.702], [-1.816, 3.97, 14.324], [-10.77, 4.079, 14.375], [-0.329, 1.083, 14.432], [-4.85, 3.976, 14.489], [-3.333, 1.086, 14.474], [-9.226, 1.079, 14.502], [-7.762, 3.986, 14.52], [-6.301, 1.223, 14.596], [-0.278, 3.028, 15.393], [-9.29, 3.019, 15.441], [-3.32, 3.019, 15.45], [-1.806, 5.837, 15.46], [-10.794, 0.197, 15.476], [-4.811, 5.855, 15.56], [-7.787, 0.206, 15.594], [-6.295, 3.033, 15.696], [-10.818, 2.107, 16.743], [-1.789, 2.108, 16.759], [-0.295, 4.886, 16.753], [-3.29, 4.894, 16.794], [-9.309, 4.904, 16.818], [-4.775, 2.09, 16.846], [-6.295, 4.909, 16.859], [-7.817, 2.097, 16.858], [-3.278, 1.148, 18.084], [-0.292, 1.15, 18.037], [-9.323, 1.151, 18.088], [-6.298, 1.154, 18.136], [-1.785, 3.974, 18.057], [-10.819, 3.978, 18.06], [-7.815, 3.985, 18.128], [-4.783, 3.983, 18.126], [-1.778, 0.195, 19.103], [-10.827, 0.198, 19.105], [-7.816, 0.201, 19.156], [-4.783, 0.199, 19.153], [-0.291, 3.019, 19.107], [-9.329, 3.026, 19.14], [-6.299, 3.031, 19.171], [-3.275, 3.025, 19.141], [-3.277, 4.91, 21.418], [-0.294, 4.907, 21.407], [-9.329, 4.911, 21.418], [-6.301, 4.912, 21.428], [-1.782, 2.06, 21.412], [-10.825, 2.061, 21.412], [-7.818, 2.068, 21.427], [-4.786, 2.065, 21.427], [-1.793, 0.197, 23.702], [-10.814, 0.197, 23.701], [-7.808, 0.197, 23.699], [-4.798, 0.197, 23.7], [-0.292, 3.031, 23.7], [-9.311, 3.031, 23.699], [-6.302, 3.03, 23.698], [-3.294, 3.03, 23.7], [-3.296, 1.148, 24.748], [-0.292, 1.149, 24.749], [-9.31, 1.148, 24.747], [-6.303, 1.147, 24.746], [-1.794, 3.982, 24.748], [-10.812, 3.981, 24.747], [-7.807, 3.981, 24.745], [-4.799, 3.981, 24.746], [-3.298, 4.917, 26.034], [-0.292, 4.917, 26.034], [-9.309, 4.916, 26.032], [-6.304, 4.916, 26.031], [-1.795, 2.084, 26.034], [-10.812, 2.083, 26.034], [-7.806, 2.083, 26.031], [-4.801, 2.083, 26.032], [-1.795, 5.852, 27.323], [-10.81, 5.851, 27.322], [-7.806, 5.851, 27.32], [-4.801, 5.851, 27.321], [-0.291, 3.018, 27.322], [-9.307, 3.017, 27.32], [-6.304, 3.017, 27.319], [-3.298, 3.018, 27.321], [-3.299, 1.136, 28.368], [-0.291, 1.136, 28.369], [-9.307, 1.135, 28.367], [-6.304, 1.136, 28.367], [-1.795, 3.97, 28.368], [-10.809, 3.969, 28.368], [-7.806, 3.969, 28.366], [-4.802, 3.969, 28.367], [-3.309, 4.929, 30.647], [-0.287, 4.928, 30.648], [-9.304, 4.932, 30.656], [-6.316, 4.932, 30.656], [-1.798, 2.106, 30.645], [-10.802, 2.103, 30.651], [-7.811, 2.106, 30.657], [-4.817, 2.105, 30.65], [-3.311, 1.136, 32.914], [-0.289, 1.135, 32.915], [-9.306, 1.135, 32.945], [-6.322, 1.137, 32.942], [-1.8, 3.967, 32.916], [-10.805, 3.963, 32.933], [-7.815, 3.966, 32.953], [-4.819, 3.968, 32.931], [-1.799, 5.852, 33.948], [-10.806, 5.851, 33.978], [-7.813, 5.849, 34.005], [-4.818, 5.853, 33.974], [-0.289, 3.013, 33.961], [-9.31, 3.013, 34.002], [-6.316, 3.016, 33.998], [-3.31, 3.015, 33.958]]}, "structure_relaxed_in_r2scan": {"lattice_angstrom": [[0.0, 5.667, 0.0], [-12.022, 0.0, 0.0], [4.616, 2.585, 53.974]], "species": ["Ti", "Ti", "Ti", "Ti", "Ti", "Ti", "Ti", "Ti", "C", "C", "C", "C", "C", "C", "C", "C", "Ti", "Ti", "Ti", "Ti", "Ti", "Ti", "Ti", "Ti", "Se", "Se", "Se", "Se", "Zn", "Zn", "Zn", "Se", "Zn", "Zn", "Se", "Se", "Se", "Se", "Se", "Zn", "Zn", "Zn", "Zn", "Zn", "Zn", "Se", "Se", "Se", "Se", "Se", "Se", "Zn", "Zn", "Zn", "Se", "Se", "Se", "Zn", "Zn", "Zn", "Se", "Se", "Se", "Zn", "Zn", "Zn", "Se", "Se", "Se", "Zn", "Zn", "Zn", "Se", "Se", "Se", "Zn", "Zn", "Zn", "Se", "Se", "Se", "Zn", "Zn", "Zn", "Se", "Se", "Se", "Zn", "Zn", "Zn", "Se", "Se", "Se", "Zn", "Zn", "Zn", "Zn", "Zn", "Zn", "Se", "Se", "Se", "Zn", "Se", "Se", "Se", "Se", "Ti", "Ti", "Ti", "Ti", "Ti", "Ti", "Ti", "Ti", "C", "C", "C", "C", "C", "C", "C", "C", "Ti", "Ti", "Ti", "Ti", "Ti", "Ti", "Ti", "Ti", "C", "C", "C", "C", "C", "C", "C", "C", "Ti", "Ti", "Ti", "Ti", "Ti", "Ti", "Ti", "Ti", "Al", "Al", "Al", "Al", "Al", "Al", "Al", "Al", "Ti", "Ti", "Ti", "Ti", "Ti", "Ti", "Ti", "Ti", "C", "C", "C", "C", "C", "C", "C", "C", "Ti", "Ti", "Ti", "Ti", "Ti", "Ti", "Ti", "Ti", "C", "C", "C", "C", "C", "C", "C", "C", "Ti", "Ti", "Ti", "Ti", "Ti", "Ti", "Ti", "Ti", "Al", "Al", "Al", "Al", "Al", "Al", "Al", "Al", "Ti", "Ti", "Ti", "Ti", "Ti", "Ti", "Ti", "Ti", "C", "C", "C", "C", "C", "C", "C", "C"], "cartesian_positions_angstrom": [[-4.896, 2.332, -18.747], [-6.411, 5.168, -18.752], [-7.922, 2.338, -18.743], [-9.429, 5.161, -18.742], [-3.396, 5.159, -18.718], [-10.93, 2.334, -18.706], [-1.904, 2.331, -18.704], [-0.404, 5.159, -18.687], [-6.396, 1.421, -17.524], [-7.915, 4.243, -17.48], [-9.397, 1.392, -17.446], [-4.929, 4.216, -17.425], [-3.414, 1.388, -17.421], [-10.924, 4.221, -17.417], [-1.917, 4.218, -17.401], [-0.41, 1.395, -17.404], [-6.425, 3.221, -16.469], [-4.932, 0.447, -16.448], [-7.891, 0.422, -16.452], [-3.4, 3.284, -16.386], [-9.448, 3.345, -16.39], [-10.866, 0.482, -16.373], [-1.906, 0.442, -16.354], [-0.417, 3.231, -16.331], [-9.194, 5.148, -14.61], [-10.83, 2.268, -14.468], [-6.024, 1.716, -14.449], [-2.184, 2.168, -14.415], [-3.604, 5.097, -14.243], [-0.195, 5.103, -14.217], [-6.024, 2.766, -12.043], [-4.033, 4.274, -11.999], [-2.0, 2.94, -11.952], [-10.004, 2.972, -11.965], [-7.936, 4.171, -11.964], [-0.024, 4.351, -11.912], [-9.987, 1.398, -10.066], [-2.019, 1.437, -10.037], [-6.003, 1.369, -10.035], [-7.992, 5.569, -10.026], [-4.008, 5.674, -9.977], [0.006, 5.752, -9.92], [-9.999, 2.808, -8.04], [-6.019, 2.812, -8.036], [-2.005, 2.844, -8.006], [-4.01, 4.238, -8.007], [0.01, 4.24, -8.004], [-8.012, 4.233, -7.978], [-2.004, 1.417, -6.011], [-10.018, 1.417, -6.011], [-6.011, 1.417, -6.011], [0.0, 0.0, -6.011], [-8.014, 0.0, -6.011], [-4.007, 0.0, -6.011], [0.0, 4.25, -4.007], [-8.014, 4.25, -4.007], [-4.007, 4.25, -4.007], [-10.018, 2.834, -4.007], [-6.011, 2.834, -4.007], [-2.004, 2.834, -4.007], [-10.018, 1.417, -2.004], [-6.011, 1.417, -2.004], [-2.004, 1.417, -2.004], [-8.014, 0.0, -2.004], [-4.007, 0.0, -2.004], [0.0, 0.0, -2.004], [-8.014, 4.25, 0.0], [-4.007, 4.25, 0.0], [0.0, 4.25, 0.0], [-6.011, 2.834, 0.0], [-2.004, 2.834, 0.0], [-10.018, 2.834, 0.0], [-6.011, 1.417, 2.004], [-2.004, 1.417, 2.004], [-10.018, 1.417, 2.004], [-4.007, 0.0, 2.004], [0.0, 0.0, 2.004], [-8.014, 0.0, 2.004], [-4.007, 4.25, 4.007], [0.0, 4.25, 4.007], [-8.014, 4.25, 4.007], [-2.004, 2.834, 4.007], [-10.018, 2.834, 4.007], [-6.011, 2.834, 4.007], [-2.004, 1.417, 6.011], [-10.018, 1.417, 6.011], [-6.011, 1.417, 6.011], [0.0, 0.0, 6.011], [-8.014, 0.0, 6.011], [-4.007, 0.0, 6.011], [-8.049, 4.208, 8.0], [-4.02, 4.223, 8.022], [-12.014, 4.293, 8.052], [-1.991, 2.914, 7.953], [-10.058, 2.796, 8.051], [-6.024, 2.781, 8.053], [-8.141, 0.261, 9.696], [-4.033, 5.744, 9.919], [-11.943, 0.177, 9.942], [-2.013, 1.472, 9.94], [-6.038, 1.334, 9.961], [-10.052, 1.618, 10.154], [-1.895, 2.102, 12.26], [-0.25, 4.972, 12.499], [-3.708, 5.123, 12.552], [-8.914, 5.108, 12.631], [-6.356, 2.831, 12.71], [-1.796, 3.958, 14.379], [-10.772, 4.074, 14.417], [-0.332, 1.096, 14.441], [-4.833, 3.973, 14.521], [-3.33, 1.1, 14.494], [-9.229, 1.073, 14.506], [-7.768, 3.973, 14.543], [-6.286, 1.213, 14.574], [-0.28, 3.02, 15.424], [-9.289, 3.025, 15.474], [-3.31, 3.022, 15.485], [-1.801, 5.85, 15.477], [-10.794, 0.192, 15.479], [-4.795, 5.847, 15.572], [-7.793, 0.21, 15.591], [-6.29, 3.007, 15.679], [-10.815, 2.095, 16.753], [-1.783, 2.098, 16.768], [-0.292, 4.902, 16.765], [-3.281, 4.904, 16.803], [-9.307, 4.919, 16.825], [-4.784, 2.093, 16.85], [-6.294, 4.917, 16.855], [-7.802, 2.099, 16.853], [-3.277, 1.155, 18.092], [-0.286, 1.155, 18.053], [-9.317, 1.159, 18.096], [-6.295, 1.157, 18.146], [-1.782, 3.984, 18.059], [-10.813, 3.99, 18.065], [-7.809, 3.992, 18.131], [-4.784, 3.99, 18.132], [-1.774, 0.197, 19.125], [-10.823, 0.202, 19.125], [-7.815, 0.207, 19.168], [-4.776, 0.206, 19.162], [-0.288, 3.029, 19.112], [-9.325, 3.036, 19.145], [-6.298, 3.048, 19.182], [-3.268, 3.036, 19.145], [-3.271, 4.877, 21.418], [-0.295, 4.869, 21.409], [-9.319, 4.878, 21.419], [-6.302, 4.888, 21.429], [-1.784, 2.03, 21.41], [-10.815, 2.033, 21.411], [-7.82, 2.041, 21.426], [-4.779, 2.04, 21.426], [-1.792, 0.206, 23.692], [-10.812, 0.206, 23.69], [-7.805, 0.207, 23.692], [-4.798, 0.206, 23.69], [-0.29, 3.038, 23.69], [-9.31, 3.039, 23.692], [-6.301, 3.039, 23.688], [-3.295, 3.038, 23.692], [-3.295, 1.155, 24.744], [-0.291, 1.156, 24.744], [-9.309, 1.155, 24.743], [-6.302, 1.155, 24.742], [-1.793, 3.988, 24.743], [-10.811, 3.99, 24.742], [-7.805, 3.988, 24.741], [-4.799, 3.989, 24.741], [-3.296, 4.918, 26.031], [-0.291, 4.916, 26.032], [-9.308, 4.918, 26.03], [-6.302, 4.916, 26.03], [-1.794, 2.085, 26.031], [-10.811, 2.082, 26.032], [-7.805, 2.085, 26.03], [-4.8, 2.082, 26.031], [-1.794, 5.844, 27.321], [-10.81, 5.846, 27.32], [-7.805, 5.844, 27.319], [-4.8, 5.845, 27.319], [-0.292, 3.012, 27.32], [-9.308, 3.011, 27.318], [-6.303, 3.012, 27.318], [-3.297, 3.011, 27.32], [-3.297, 1.128, 28.372], [-0.292, 1.128, 28.371], [-9.306, 1.129, 28.371], [-6.304, 1.128, 28.37], [-1.795, 3.962, 28.373], [-10.809, 3.96, 28.37], [-7.806, 3.962, 28.371], [-4.801, 3.961, 28.369], [-3.311, 4.954, 30.638], [-0.281, 4.956, 30.639], [-9.309, 4.96, 30.646], [-6.309, 4.957, 30.646], [-1.794, 2.126, 30.638], [-10.802, 2.131, 30.644], [-7.807, 2.134, 30.646], [-4.811, 2.13, 30.642], [-3.308, 1.127, 32.899], [-0.281, 1.132, 32.905], [-9.303, 1.133, 32.926], [-6.318, 1.128, 32.922], [-1.793, 3.962, 32.894], [-10.8, 3.967, 32.914], [-7.812, 3.959, 32.931], [-4.816, 3.961, 32.911], [-1.795, 5.844, 33.932], [-10.805, 5.846, 33.968], [-7.81, 5.843, 33.985], [-4.81, 5.847, 33.96], [-0.288, 3.008, 33.949], [-9.308, 3.008, 33.982], [-6.311, 3.01, 33.978], [-3.302, 3.01, 33.945]]}}], "notes_on_the_results": {"notes": ["in cells 1 and 2 the two interfaces together are rich in the semiconductor's anions, as the search could choose among a face's endings and add atoms; a real contact with fewer to draw on could have another barrier", "at electron barriers under 0.22 eV the Fermi level is inside r²SCAN's own conduction band, whose electrons may hold the barrier up", "a negative interface energy may mean that the two crystals gain by reacting, or may come from where a free chemical potential was put in its range. The barrier is that of the arrangements found, and another search could give a different one", "the search could add or remove atoms at the chemical potentials given, as if from a reservoir, and the interface energy includes what that gained; had the two crystals been their only source, with pure elements left over, the same cells would give 1.08 J/m², or less if those elements reacted in turn", "the calculated gap is 0.2 to 0.4 eV narrower than the measured one"]}, "run_times": ["structure search with the learned potential PET-MAD, 3 runs (219 to 237 atoms): 932 to 1,642 s each on 16 vCPUs (AMD EPYC, Intel Xeon).", "r²SCAN relaxation in our DFT code (237 atoms): 865 s on 60 vCPUs (AMD EPYC).", "r²SCAN single point in our DFT code (237 atoms): 460 s on 60 vCPUs (AMD EPYC).", "r²SCAN relaxation in our DFT code (219 atoms): 424 s on 16 vCPUs (AMD EPYC).", "r²SCAN single point in our DFT code (219 atoms): 237 s on 60 vCPUs (AMD EPYC)."]}